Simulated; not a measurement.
{"formula": "B4C", "space_group": "Cm", "property": "the elastic constants, and the bulk, shear and Young's moduli, in a hybrid", "method": {"name": "small strains in a hybrid, starting from the crystal as relaxed in B3LYP", "program": "dft", "run_in": "B3LYP", "as_run": ["The DFT code strained the relaxed crystal in B3LYP. Its stresses are corrected for a coarse k-mesh by runs of r²SCAN."], "by_quantity": ["elastic constant C₁₁, elastic constant C₁₂, elastic constant C₁₃, elastic constant C₃₃, elastic constant C₄₄, elastic constant C₆₆: B3LYP; in the model cell's axes, which needn't be the real crystal's"], "in_general": "The crystal is strained slightly along each independent direction, in the hybrid that relaxed it and its own magnetic order. Each cell's atoms are relaxed on a coarse k-mesh, and r²SCAN's change of stress on a fine one corrects for that, except in a magnetic or correlated insulator, or where a strain nearly closes r²SCAN's gap. The moduli are Hill's means at 0 K. The DFT code relaxes the crystal and each strained cell's atoms, and gives the stresses. Our own scripts combine them and fit the constants.", "caveats": ["Real boron carbide has mostly B₁₁C icosahedra and C–B–C chains, and is rhombohedral because the C takes different places in different icosahedra. In this ordered monoclinic model it always takes the same."]}, "notes": ["The DFT code strained the relaxed crystal in B3LYP. Its stresses are corrected for a coarse k-mesh by runs of r²SCAN."], "structure": {"cell": {"a": 8.761, "b": 5.606, "c": 5.06, "beta": 118.92}, "sites": [["B", "2a", 0, 0, 0], ["B", "2a", 0.1859, 0, 0.6562], ["B", "2a", 0.3841, 0, 0.6309], ["B", "2a", 0.6943, 0, 0.8097], ["B", "4b", 0.0251, 0.1623, 0.3231], ["B", "4b", 0.133, 0.2561, 0.1192], ["B", "4b", 0.2514, 0.2537, 0.5135], ["B", "4b", 0.3573, 0.161, 0.3052], ["C", "2a", 0.1965, 0, 0.9944], ["C", "2a", 0.5742, 0, 0.9243], ["C", "2a", 0.8163, 0, 0.7009]], "relaxed_in": "B3LYP", "starting_structure": "a calculated one from the Materials Project"}, "values": {"bulk_modulus_in_GPa": 242, "shear_modulus_in_GPa": 219, "Young's_modulus_in_GPa": 504}, "notes_on_the_results": {"notes": ["Elastic constants in GPa (atoms relaxed under strains of about 1%, x along a and y in the plane of a and b): C₁₁ = 527, C₁₂ = 87.7, C₁₃ = 87.3, C₂₂ = 572, C₂₃ = 81.0, C₃₃ = 572, C₄₄ = 225, C₅₅ = 212, C₆₆ = 201, C₁₅ = −31.6, C₂₅ = 39.3, C₃₅ = 35.2, C₄₆ = 31.9.", "A polycrystal, by Hill's mean: bulk modulus 242 GPa, shear modulus 219 GPa, Young's modulus 504 GPa, Poisson's ratio 0.15.", "Held at the hybrid's lattice and not its own, and with its atoms relaxed, r²SCAN gives a bulk modulus of 242 GPa and a shear modulus of 211 GPa."]}, "run_times": {"this_calculation": ["r²SCAN relaxation in a fixed cell for the elastic constants, 9 runs (15 atoms, 180 k-points): from 13 s to 36 s (both of those: 6 steps) on 16 vCPUs, summing to 2.7 min.", "B3LYP relaxation in a fixed cell for the elastic constants, 8 runs (15 atoms, 3×3×3 k-mesh): from 19 s (3 steps) to 49 s (4 steps) on 16 vCPUs, summing to 4.1 min.", "r²SCAN single point for the elastic constants, 16 runs (15 atoms): from 2 s (3×3×3 k-mesh) to 18 s (180 k-points) on 4 vCPUs (AMD EPYC), summing to 96 s.", "Together these used 1.9 vCPU-hours."]}}